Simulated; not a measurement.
{"formula": "NaAsSe2", "space_group": "Pbca", "property": "relaxed structure and ground state", "method": {"name": "revPBE+D3", "program": "dft", "in_general": "The crystal is relaxed with density functional theory in a plane-wave PAW code, using revPBE+D3, with spin. That is revPBE, a GGA functional, with the D3(BJ) correction for dispersion forces. DFT starts from a learned potential's guess (PET-MAD or PET-OMat) where that lies near the starting structure, and from the starting structure too where the guess goes far. A few collinear magnetic orders are tried wherever a moment survives, and the relaxation keeps the starting symmetry unless such an order lowers it. All this is at 0 K, for perfectly ordered crystals, without zero-point energy, spin–orbit coupling or a Hubbard U."}, "structure": {"cell": {"a": 5.696, "b": 23.457, "c": 11.318}, "sites": [["Na", "8c", 0.1132, 0.2325, 0.1156], ["Na", "8c", 0.2325, 0.5148, 0.6207], ["As", "8c", 0.201, 0.6277, 0.8614], ["As", "8c", 0.1362, 0.1235, 0.3601], ["Se", "8c", 0.0716, 0.1059, 0.1471], ["Se", "8c", 0.1118, 0.2233, 0.3735], ["Se", "8c", 0.2355, 0.1454, 0.6487], ["Se", "8c", 0.2313, 0.5283, 0.8769]], "relaxed_in": "revPBE+D3", "starting_structure": "a measured one from the Crystallography Open Database", "before_relaxation": {"space_group": "Pbca", "cell": {"a": 5.83, "b": 24.27, "c": 11.82}, "sites": [["Na", "8c", 0.199, 0.2481, 0.1247], ["Na", "8c", 0.2401, 0.5007, 0.6266], ["As", "8c", 0.2122, 0.6122, 0.8565], ["As", "8c", 0.2252, 0.1385, 0.3559], ["Se", "8c", 0.1426, 0.1219, 0.1553], ["Se", "8c", 0.2031, 0.2331, 0.3734], ["Se", "8c", 0.2068, 0.1284, 0.6553], ["Se", "8c", 0.2405, 0.5182, 0.8761]]}}, "values": {"volume_Å3_per_atom": 23.63, "density_g_per_cm3": 4.5, "formation_energy_eV_per_atom": -0.538, "band_gap_eV": 0.91, "least_direct_gap_eV": 1.03, "magnetic_order": "none"}, "measured": ["Measured at an unlisted temperature: a = 5.830 Å, b = 24.270 Å and c = 11.820 Å (Eisenmann and Schäfer, Zeitschrift für anorganische und allgemeine Chemie 456, 87, 1979; COD 1527333). The relaxed volume is 9.6% smaller. In the measured cell, the relaxed fractional coordinates put the farthest atom 0.64 Å from its measured place."], "notes_on_the_results": {"notes": ["Relaxed NaAsSe₂: space group Pbca, 64 atoms in the primitive cell, 23.63 Å³ per atom, 4.50 g/cm³", "Neighbours: Na1 and Na2 have 6 Se at 2.85 to 3.08 Å. As1 and As2 have 3 Se at 2.34 to 2.52 Å [AsSe₃ trigonal pyramid]. Se1 and Se3 have 2 As at 2.47 to 2.52 Å (99° apart) and 2 Na at 2.97 to 3.08 Å. Se2 and Se4 have 1 As at 2.34 to 2.35 Å and 4 Na at 2.85 to 2.95 Å. The shortest Na–Na distance is 3.87 Å.", "DFT ends in this structure from a learned potential's guess, which lay near the starting structure.", "Formation energy: −0.538 eV per atom, from bcc Na (space group Im-3m), grey As (space group R-3m) and trigonal Se (space group P3_121).", "Magnetism: no moments survive from a start with parallel spins.", "Band gap (revPBE+D3): 0.91 eV, indirect, from Γ to a point near k = (0.41, 0, 0). The least direct gap is 1.03 eV, at Γ. Here k is in the reciprocal axes of the conventional cell."]}, "run_times": {"this_calculation": ["The learned potential PET-MAD, first guess at the structure, which DFT may not use (64 atoms): 12 s on 4 vCPUs (Intel Xeon).", "revPBE+D3 single point, 2 runs (64 atoms): 38 s (8 k-points, spin-polarised) and 41 s (30 k-points) on 16 vCPUs (AMD EPYC).", "revPBE+D3 relaxation (64 atoms, 8 k-points, 13 steps): 3.5 min on 16 vCPUs (Intel Xeon).", "revPBE+D3 single point with band energies, 2 runs (64 atoms, 16 k-points): 2.1 min (bands at 10 k-points) and 2.4 min (bands at 32 k-points) on 16 vCPUs (Intel Xeon).", "s-dftd3, D3 dispersion energies at several volumes (64 atoms): 1 s on 4 vCPUs (Intel Xeon).", "Together these used 2.5 vCPU-hours."]}}